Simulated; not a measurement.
{"title": "On ScF₃(100) at its sixfold site, one Sc atom takes 2 PMe₃", "sort": "ligand addition", "process": "A model of a step in thermal atomic layer etching. Materials and reagents are varied systematically, so this pair needn't be a known or workable etch.", "surface": "ScF₃(100) at its sixfold site. The reacting atom is one of the top Sc atoms, chosen for its bonds to F. It starts with 6 F as neighbours, of which 1 F is terminal.", "notation": "Each energy is that of its equation's right side less the left, so it's negative where energy is released. What isn't in square brackets is a gas. PMe₃ is trimethylphosphine.", "series": [{"series": "On fluorides and fluorinated surfaces, a metal atom takes 2 PMe₃", "what_changes": "the surface", "here": "ScF₃(100) at its sixfold site"}, {"series": "On ScF₃(100) at its sixfold site, one Sc atom takes 2 of a neutral base", "what_changes": "the ligand", "here": "PMe₃"}, {"series": "On ScF₃(100) at its sixfold site, one Sc atom takes one PMe₃ after another", "what_changes": "their number", "here": 2}], "method": {"slab": "The slab was cut from the crystal, at r²SCAN+rVV10's lattice, as a stoichiometric and nonpolar one whose ending the learned potential PET-MAD chose. Both its sides were relaxed in r²SCAN+rVV10 before its lowest atoms were held. For this record DFT relaxed all but the 35 held atoms of the slab's 120 (Sc₃₀F₉₀), in a periodic cell of 12.72 by 12.72 Å at 90° (1.62 nm²) that is 32.5 Å high.", "dft": "Plane-wave PAW DFT in our DFT code, with a cutoff of 570 eV (around which the plane waves fade out), the Γ point alone, Gaussian smearing of 0.02 eV and a dipole correction. Each gas is one molecule in a box, at the same cutoff. Structures were converged on r²SCAN+rVV10's own forces, to 0.03 eV/Å unless a doubt says otherwise, by our optimiser, in which a learned potential only chooses the next point. Each energy is then a single point with a search for lower electronic states, magnetic ones included. The values in HSE06-D3(BJ), rev-vdW-DF2, RPBE and ωB97M-V are such single points on r²SCAN+rVV10's structures, and not those methods' own minima or saddles. RPBE has no dispersion term, so can put a state that dispersion binds, as it does a large adsorbed molecule, far too high.", "search": "Each changed surface was searched with the potential PET-MAD-S 1.6, learned from r²SCAN without spin, with D3(BJ) added, in 192 to 672 relaxations from random starts, short hot dynamics, ligands placed anew and hops of anions. Only forms in which every ligand is whole and bonded to the reacting atom, and no other metal atom has moved by over 1.6 Å, were counted. Those counts include a deeper search, from new starts and with more moves of anions, for the surface with 2 PMe₃ on its Sc atom and the surface without its Sc atom and 3 F. The vacancy was also searched without the limit on moves, which gained 0.1 eV at most. More starts were then made from these states' forms and their relatives' (with other ligands, or more or fewer, on this slab or a like one), and most were first relaxed and ranked with a second learned potential. Such a start led DFT to the given form of [the surface with 2 PMe₃ on its Sc atom]. This record's counts and times leave out that ranking, and the starts that weren't kept. Molecules' shapes and spins were searched with the learned potential OrbMol-v2. DFT relaxed the lowest one or few of each, and its own lowest is given. A lower form may exist.", "crystal": "The bulk crystal is ScF₃ in the space group Pm-3m, relaxed in r²SCAN+rVV10, with a 5×5×5 mesh of k-points."}, "known_errors": ["This sort of step hasn't been checked against measurements on surfaces.", "A search with twice the effort and another seed led DFT to a form of one of the changed surfaces over 0.1 eV lower in 11 of 46 repeated cases (by up to 1.33 eV). Those repeats were made without any deeper search. On halides, slabs with 1.5 to 2.1 times the atoms changed 12 cases' energies by 0.076 eV on average (2.1% of their mean size), and by at most 0.22. VASP, on the same structures and where it found the same total moments, changed 26 cases' energies by 0.035 eV on average (1.3% of their mean size), and by at most 0.18. A finer k-mesh changed 24 cases' energies by 0.007 eV on average (0.2% of their mean size), and by at most 0.08.", "With two or more ligands on the atom, one search alone can miss a far lower form. ", "Molecules and crystals passed our check of the changes between like cases, against measured or tabulated enthalpies, which include the vibrations that these energies lack. r²SCAN+rVV10's mean errors, with their shares of the enthalpies' mean size, were 0.17 eV (5%) for 19 sublimations of halides, 0.10 eV (9%) for 13 gaseous dimers and adducts, 0.31 eV (33%) for 9 gas reactions that each exchange two to four F for Cl (half of it from InF₃ alone) and 0.33 eV (35%) for 4 reactions that form gaseous acetylacetonates. In the first two groups its values mostly lie above the enthalpies. On r²SCAN+rVV10's structures the four shares were 4, 8, 50 and 52% in HSE06-D3(BJ); 11, 10, 39 and 46% in rev-vdW-DF2; 43, 42, 41 and 53% in RPBE; 4, 5, 35 and 24% in ωB97M-V.", "Energies are electronic ones, extrapolated to no smearing, with no zero-point, thermal or entropy terms and no spin–orbit coupling. They hold for this slab and coverage, and the slab's size wasn't varied for this case.", "These are differences between minima. No barrier was calculated, nor any decomposition of the ligands, and each gas is the one written molecule, though some would condense or form larger ones."], "doubts": ["Some of these results are doubtful; see the notes after them."], "values": [{"quantity": "energy to take up the last ligand", "definition": "[the surface with 1 PMe₃ on its Sc atom] + PMe₃ → [the surface with 2 PMe₃ on its Sc atom]", "eV": {"r²SCAN+rVV10": -0.54, "HSE06-D3(BJ)": -0.47, "rev-vdW-DF2": -0.27, "RPBE": 1.04, "ωB97M-V": -0.49}, "agreement": "The 4 methods with dispersion agree on the sign, and span 0.27 eV, or 50% of r²SCAN+rVV10's value. RPBE, without dispersion, has the opposite sign to r²SCAN+rVV10."}, {"quantity": "energy for the atom to leave with its ligands", "definition": "[the surface with 2 PMe₃ on its Sc atom] → [the surface without its Sc atom and 3 F] + ScF₃(PMe₃)₂", "eV": {"r²SCAN+rVV10": 4.12, "HSE06-D3(BJ)": 4.62, "rev-vdW-DF2": 3.68, "RPBE": 2.07, "ωB97M-V": 4.16}, "agreement": "The 4 methods with dispersion agree on the sign, and span 0.94 eV, or 23% of r²SCAN+rVV10's value. RPBE, without dispersion, has the same sign as r²SCAN+rVV10."}, {"quantity": "energy for the atom to leave as its plain halide", "definition": "[the starting surface] → [the surface without its Sc atom and 3 F] + ScF₃", "eV": {"r²SCAN+rVV10": 4.58, "HSE06-D3(BJ)": 5.08, "rev-vdW-DF2": 4.35, "RPBE": 4.2, "ωB97M-V": 4.59}, "agreement": "The 4 methods with dispersion agree on the sign, and span 0.73 eV, or 16% of r²SCAN+rVV10's value. RPBE, without dispersion, has the same sign as r²SCAN+rVV10."}, {"quantity": "energy of the whole removal from this site", "definition": "[the starting surface] + 2 PMe₃ → [the surface without its Sc atom and 3 F] + ScF₃(PMe₃)₂", "eV": {"r²SCAN+rVV10": 2.34, "HSE06-D3(BJ)": 2.84, "rev-vdW-DF2": 2.32, "RPBE": 2.65, "ωB97M-V": 2.48}, "agreement": "The 4 methods with dispersion agree on the sign, and span 0.52 eV, or 22% of r²SCAN+rVV10's value. RPBE, without dispersion, has the same sign as r²SCAN+rVV10."}, {"quantity": "energy of the whole removal from the bulk crystal", "definition": "[one Sc atom's share of the bulk crystal] + 2 PMe₃ → ScF₃(PMe₃)₂", "eV": {"r²SCAN+rVV10": 1.53, "HSE06-D3(BJ)": 1.46, "rev-vdW-DF2": 1.25, "RPBE": 0.93, "ωB97M-V": 1.68}, "agreement": "The 4 methods with dispersion agree on the sign, and span 0.43 eV, or 28% of r²SCAN+rVV10's value. RPBE, without dispersion, has the same sign as r²SCAN+rVV10."}], "notes": ["In the search for the surface with 1 PMe₃ on its Sc atom, the learned potential met a form 0.60 eV below its own lowest, in which a ligand was no longer bonded to the reacting atom, and which DFT didn't calculate. That form was passed over, so the state may be metastable.", "With 1 PMe₃, 1 of the surface's own F has gone to a new site, and that state's energy includes this, on which the methods can differ much.", "In the search for the surface with 2 PMe₃ on its Sc atom, the learned potential met a form 1.31 eV below the given one, in which a ligand was no longer bonded to the reacting atom, and which DFT didn't calculate. That form was passed over, so the state may be metastable.", "With 2 PMe₃, 1 of the surface's own F has gone to a new site, and that state's energy includes this, on which the methods can differ much."], "states": {"about": "All of these are r²SCAN+rVV10's, unless a key names another method. An atom's number is its place in the cell, and a bonded neighbour is any atom within about 1.3 times the sum of the covalent radii. A slab's gap and edges are those of the whole thin slab at its k-points, surface states and underside included, so they aren't the material's own. Where a molecule has no bound empty level, its LUMO is a state of its box. The dipole is the whole cell's, and is positive where its positive end is on top. Numbers differ from state to state. Positions are those of the reacting atom, its ligands and their bonded neighbours, or of the atoms around a vacancy, with the vacuum along +z.", "each": [{"state": "the starting surface", "formula": "Sc₃₀F₉₀", "bonded_neighbours_Å": {"Sc30": "F115 1.83, F93 2.07, F106 2.07, F110 2.07, F92 2.07, F90 2.15"}, "bonds_that_tie_it_to_the_surface_Å": {"Sc30": [2.07, 2.07, 2.07, 2.07, 2.15]}, "bader_charges_e": {"Sc30": 2.25}, "gap_eV": {"r²SCAN+rVV10": 5.96, "HSE06-D3(BJ)": 7.66}, "band_edges_from_the_vacuum_eV": {"r²SCAN+rVV10": {"highest_filled": -10.08, "lowest_empty": -4.12}, "HSE06-D3(BJ)": {"highest_filled": -11.18, "lowest_empty": -3.52}}, "dipole_e_Å": 0.01, "positions_Å": "Sc30 0.02 -0.01 16.37; F90 0.09 -0.13 14.22; F92 -1.93 0.63 16.08; F93 -0.62 -1.97 16.28; F106 1.97 -0.67 16.30; F110 0.68 1.93 16.11; F115 -0.08 0.12 18.19"}, {"state": "the surface with 1 PMe₃ on its Sc atom", "formula": "Sc₃₀PC₃H₉F₉₀", "other_starts_relaxed_by_dft_lie_higher_by_eV": [0.05, 0.11, 0.13], "bonded_neighbours_Å": {"Sc30": "F92 1.96, F90 2.03, F93 2.04, F110 2.05, F106 2.06, P121 2.73"}, "bonds_that_tie_it_to_the_surface_Å": {"Sc30": [1.96, 2.03, 2.04, 2.05, 2.06]}, "ligands'_bonds_to_metal_atoms_Å": ["PMe₃: P121–Sc30 2.73"], "rise_from_its_starting_place_Å": -0.2, "bader_charges_e": {"Sc30": 2.21, "P121": 1.63, "sum over the ligands": 0.19}, "gap_eV": {"r²SCAN+rVV10": 4.13, "HSE06-D3(BJ)": 5.33}, "dipole_e_Å": 0.88}, {"state": "the surface with 2 PMe₃ on its Sc atom", "formula": "Sc₃₀P₂C₆H₁₈F₉₀", "other_starts_relaxed_by_dft_lie_higher_by_eV": [0.48, 0.52, 0.63, 0.71, 0.73, 0.92, 1.12], "bonded_neighbours_Å": {"Sc30": "F110 1.96, F93 2.07, F92 2.09, F106 2.09, F90 2.10, P134 2.91, P121 3.10"}, "bonds_that_tie_it_to_the_surface_Å": {"Sc30": [1.96, 2.07, 2.09, 2.09, 2.1]}, "ligands'_bonds_to_metal_atoms_Å": ["PMe₃: P121–Sc30 3.10", "PMe₃: P134–Sc30 2.91"], "rise_from_its_starting_place_Å": 0.0, "bader_charges_e": {"Sc30": 2.2, "P121": 1.59, "P134": 1.61, "sum over the ligands": 0.3}, "gap_eV": {"r²SCAN+rVV10": 3.86, "HSE06-D3(BJ)": 5.01}, "band_edges_from_the_vacuum_eV": {"r²SCAN+rVV10": {"highest_filled": -6.26, "lowest_empty": -2.41}, "HSE06-D3(BJ)": {"highest_filled": -6.79, "lowest_empty": -1.79}}, "dipole_e_Å": 1.54, "positions_Å": "Sc23 -3.84 1.28 15.82; Sc27 3.82 -1.26 15.82; Sc30 -0.01 -0.03 16.38; F90 -0.09 -0.23 14.29; F92 -1.97 0.56 15.96; F93 -0.68 -1.97 16.59; F106 1.90 -0.70 15.88; F110 0.60 1.82 16.17; P121 -1.59 0.84 18.90; C122 -1.17 2.53 19.44; C123 -3.39 1.05 18.57; C124 -1.75 -0.08 20.49; H125 -1.43 3.22 18.64; H126 -0.11 2.64 19.62; H127 -1.75 2.81 20.32; H128 -3.54 1.99 18.03; H129 -3.82 0.16 18.08; H130 -3.94 1.18 19.50; H131 -2.25 -1.03 20.30; H132 -2.36 0.50 21.18; H133 -0.79 -0.28 20.95; P134 1.53 -0.62 18.77; C135 3.27 -1.16 18.52; C136 1.83 0.66 20.04; C137 0.91 -2.10 19.65; H138 3.87 -0.35 18.09; H139 3.73 -1.38 19.49; H140 3.29 -2.11 17.97; H141 2.52 0.29 20.80; H142 0.91 0.98 20.52; H143 2.27 1.54 19.55; H144 1.21 -2.98 19.08; H145 -0.17 -2.09 19.73; H146 1.34 -2.17 20.65"}, {"state": "PMe₃", "formula": "PC₃H₉", "bader_charges_e": {"P1": 1.6}}, {"state": "the surface without its Sc atom and 3 F", "formula": "Sc₂₉F₈₇", "other_starts_relaxed_by_dft_lie_higher_by_eV": [0.13, 0.51, 0.78], "bonded_neighbours_Å": {"F88": "Sc20 1.85", "F90": "Sc23 2.02, Sc24 2.17", "F111": "Sc27 1.95, Sc17 2.05", "Sc27": "F111 1.95, F102 2.03, F103 2.04, F97 2.08, F108 2.09, F96 2.12", "Sc21": "F63 1.96, F104 2.03, F92 2.07, F105 2.10, F107 2.10, F91 2.10", "Sc28": "F110 1.83, F106 2.11, F83 2.11, F103 2.11, F99 2.13, F104 2.16", "Sc24": "F72 1.96, F108 2.04, F98 2.06, F91 2.09, F97 2.09, F90 2.17", "Sc17": "F51 1.96, F81 2.00, F82 2.02, F80 2.03, F73 2.05, F111 2.05"}, "gap_eV": {"r²SCAN+rVV10": 5.52, "HSE06-D3(BJ)": 7.12}, "dipole_e_Å": 1.14, "positions_Å": "Sc17 3.83 -1.26 11.92; Sc21 11.31 -4.97 15.66; Sc24 7.96 -2.74 15.91; Sc27 4.99 -1.30 15.62; Sc28 2.59 -4.58 16.35; F88 0.06 -0.02 14.17; F90 8.70 -0.74 16.27; F111 3.99 -1.08 13.96"}, {"state": "ScF₃(PMe₃)₂", "formula": "ScP₂C₆H₁₈F₃", "other_starts_relaxed_by_dft_lie_higher_by_eV": [0.16], "bonded_neighbours_Å": {"Sc1": "F2 1.88, F3 1.89, F4 1.89, P5 2.77, P18 2.77"}, "bader_charges_e": {"Sc1": 2.07, "F2": -0.76, "F3": -0.76, "F4": -0.77, "P5": 1.65, "P18": 1.65}, "homo_lumo_gap_eV": {"r²SCAN+rVV10": 5.29, "HSE06-D3(BJ)": 6.01}, "positions_Å": "Sc1 11.09 9.10 9.42; F2 11.15 10.52 10.66; F3 12.15 9.17 7.85; F4 9.99 7.60 9.74; P5 13.29 8.02 10.70; C6 14.00 6.48 10.00; C7 13.15 7.65 12.48; C8 14.69 9.18 10.62; H9 13.27 5.68 10.09; H10 14.91 6.19 10.52; H11 14.21 6.64 8.95; H12 12.41 6.87 12.63; H13 14.11 7.31 12.89; H14 12.82 8.54 13.00; H15 14.91 9.40 9.58; H16 14.40 10.11 11.11; H17 15.58 8.78 11.11; P18 8.85 9.98 8.05; C19 8.46 8.76 6.75; C20 7.34 9.96 9.08; C21 8.73 11.57 7.16; H22 7.51 8.97 6.26; H23 8.41 7.77 7.21; H24 9.26 8.75 6.02; H25 6.44 10.12 8.48; H26 7.42 10.74 9.84; H27 7.28 9.00 9.58; H28 8.84 12.39 7.87; H29 9.53 11.64 6.43; H30 7.77 11.67 6.65"}, {"state": "ScF₃", "formula": "ScF₃", "bonded_neighbours_Å": {"Sc1": "F3 1.84, F4 1.84, F2 1.84"}, "bader_charges_e": {"Sc1": 2.16, "F4": -0.72}}]}, "notes_on_the_results": {"doubts": ["In the surface without its Sc atom and 3 F, 3 atoms that lay over 6 Å from the site have moved by over 0.9 Å, so its energy includes a wider rearrangement, and may depend on the cell.", "Against the bulk crystal the vacancy costs 0.81 eV in r²SCAN+rVV10 but 1.38 in HSE06-D3(BJ), so its form may be peculiar to the former."]}, "run_times": ["r²SCAN+rVV10 relaxation in our DFT code, with the learned potential PET-MAD choosing the steps, 23 runs (116 to 146 atoms): 50 to 356 s each on 16 vCPUs (AMD EPYC, AMD EPYC 9755, Intel Xeon).", "r²SCAN+rVV10 single point in our DFT code, with a search for lower electronic states, 23 runs (116 to 146 atoms): 88 to 487 s each on 16 vCPUs (AMD EPYC, AMD EPYC 9755, Intel Xeon, Intel Xeon 6975P-C, Intel Xeon Platinum 8259CL).", "search for low forms with the learned potential PET-MAD and D3(BJ), 7 runs (116 to 146 atoms): 1,912 to 8,216 s each on 16 vCPUs (AMD EPYC, Intel Xeon).", "search for low forms with the learned potential PET-MAD and D3(BJ) (120 atoms): 2,358 s on 32 vCPUs (AMD EPYC).", "rev-vdW-DF2 single point in our DFT code, with a search for lower electronic states, 5 runs (116 to 146 atoms): 53 to 201 s each on 16 vCPUs (AMD EPYC, AMD EPYC 9755, Intel Xeon).", "RPBE single point in our DFT code, with a search for lower electronic states, 5 runs (116 to 146 atoms): 38 to 148 s each on 16 vCPUs (AMD EPYC, AMD EPYC 9755, Intel Xeon).", "HSE06-D3(BJ) single point in our DFT code, with a search for lower electronic states, 3 runs (120 to 146 atoms): 22 to 24 s each on one H100.", "ωB97M-V single point in our DFT code, with a search for lower electronic states, 2 runs (116 to 120 atoms): 48 to 54 s each on one H200.", "ωB97M-V single point in our DFT code, with a search for lower electronic states, 2 runs (133 to 146 atoms): 58 to 61 s each on one H100.", "search for a molecule's low forms with the learned potential OrbMol-v2, 3 runs (4 to 30 atoms): 13 to 82 s each on 8 vCPUs (AMD EPYC, Intel Xeon).", "r²SCAN+rVV10 relaxation of a molecule in our DFT code, with the learned potential OrbMol-v2 choosing the steps, 4 runs (4 to 30 atoms): 16 to 99 s each on 16 vCPUs (AMD EPYC, Intel Xeon).", "r²SCAN+rVV10 single point of a molecule in our DFT code, with a search for lower electronic states, 2 runs (4 to 13 atoms): 37 to 38 s each on 8 vCPUs (AMD EPYC).", "rev-vdW-DF2 single point of a molecule in our DFT code, with a search for lower electronic states, 2 runs (4 to 13 atoms): 20 to 22 s each on 8 vCPUs (AMD EPYC).", "RPBE single point of a molecule in our DFT code, with a search for lower electronic states, 2 runs (4 to 13 atoms): 9 to 13 s each on 8 vCPUs (AMD EPYC).", "HSE06-D3(BJ) single point of a molecule in our DFT code, with a search for lower electronic states, 2 runs (4 to 13 atoms): 24 to 32 s each on 8 vCPUs (AMD EPYC).", "ωB97M-V single point of a molecule in our DFT code, with a search for lower electronic states, 2 runs (4 to 13 atoms): 60 to 83 s each on 8 vCPUs (AMD EPYC).", "HSE06-D3(BJ) single point in our DFT code, with a search for lower electronic states (116 atoms): 19 s on one H200.", "r²SCAN+rVV10 single point of a molecule in our DFT code, with a search for lower electronic states, 2 runs (30 atoms): 101 to 175 s each on 16 vCPUs (Intel Xeon).", "rev-vdW-DF2 single point of a molecule in our DFT code, with a search for lower electronic states (30 atoms): 83 s on 16 vCPUs (Intel Xeon).", "RPBE single point of a molecule in our DFT code, with a search for lower electronic states (30 atoms): 39 s on 16 vCPUs (Intel Xeon).", "HSE06-D3(BJ) single point of a molecule in our DFT code, with a search for lower electronic states (30 atoms): 272 s on 16 vCPUs (Intel Xeon).", "a run of our DFT code that needed more memory (30 atoms): 516 s on 16 vCPUs (Intel Xeon).", "ωB97M-V single point of a molecule in our DFT code, with a search for lower electronic states (30 atoms): 327 s on 32 vCPUs (AMD EPYC 9755).", "HSE06-D3(BJ) single point in our DFT code, with a search for lower electronic states (116 atoms): 559 s on 16 vCPUs (Intel Xeon).", "ωB97M-V single point in our DFT code, with a search for lower electronic states (116 atoms): 2,511 s on 16 vCPUs (Intel Xeon).", "r²SCAN+rVV10 single point of the bulk crystal in our DFT code, with a search for lower electronic states (4 atoms): 5 s on 16 vCPUs (AMD EPYC).", "rev-vdW-DF2 single point of the bulk crystal in our DFT code, with a search for lower electronic states (4 atoms): 4 s on 16 vCPUs (AMD EPYC).", "RPBE single point of the bulk crystal in our DFT code, with a search for lower electronic states (4 atoms): 5 s on 16 vCPUs (AMD EPYC).", "HSE06-D3(BJ) single point of the bulk crystal in our DFT code, with a search for lower electronic states (4 atoms): 13 s on one H200.", "ωB97M-V single point of the bulk crystal in our DFT code, with a search for lower electronic states (4 atoms): 16 s on one H200."]}